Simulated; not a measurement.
{"formula": "BaIrAgGa2", "space_group": "P4/mmm", "property": "electric field gradients and quadrupole couplings", "method": {"name": "r²SCAN", "program": "dft", "known_error": "These runs use's own PAW data, which differ from the ground state's."}, "notes": ["The gradients are for atoms at rest. Vzz is the tensor's principal value of largest size. A coupling is the size of eQVzz/h, for the isotope's tabulated quadrupole moment Q (Stone, IAEA, INDC(NDS)-0833, 2021).", "Spin–orbit coupling is left out, which can move the gradients at and beside Ir. In our tests it moved some heavy elements' by next to nothing, and Bi's in Bi₂Se₃ by over half."], "caution": "Some of these results are doubtful; see the notes after them.", "values": {"sites": {"Ba": {"Vzz_1e21_V_per_m2": 2.61, "asymmetry": 0.0, "isotope": "137Ba", "quadrupole_coupling_size_MHz": 14.9, "highest_NQR_line_MHz": 7.44}, "Ir": {"Vzz_1e21_V_per_m2": -1.25, "asymmetry": 0.0, "Vzz_axis": "along c", "isotope": "191Ir", "quadrupole_coupling_size_MHz": 24.7, "highest_NQR_line_MHz": 12.4}, "Ag": {"Vzz_1e21_V_per_m2": -25.8, "asymmetry": 0.0}, "Ga": {"Vzz_1e21_V_per_m2": -24.2, "asymmetry": 0.19, "isotope": "69Ga", "quadrupole_coupling_size_MHz": 100, "highest_NQR_line_MHz": 50.3}}}, "structure": {"cell": {"a": 4.754, "c": 5.378}, "sites": [["Ba", "1a", 0, 0, 0], ["Ir", "1d", 0.5, 0.5, 0.5], ["Ag", "1c", 0.5, 0.5, 0], ["Ga", "2e", 0, 0.5, 0.5]], "relaxed_in": "r²SCAN", "starting_structure": "a calculated one from the Alexandria database"}, "ground_state": {"method": "r²SCAN", "program": "dft", "energy_above_hull_meV_per_atom": 50, "magnetic_order": "none"}, "notes_on_the_results": {"notes": ["By Löwdin's projections in the DFT code, Ir's d orbitals hold 8.11 electrons, and dxy + dx²−y² − (dxz + dyz)/2 − dz² is −0.25, with z along the axis of Vzz. These counts move charge from anions to cations, so they compare only between sites with like neighbours, and to about 0.03 electron. A positive imbalance makes Vzz more positive, but uneven p orbitals, which aren't counted, often outweigh it.", "The gradient at Ir is less sure than the known error says.", "At Ba, Ag and Ga, a coarser mesh of k-points may change the gradient by up to a quarter, or by 0.04 × 10²¹ V/m² where it is small."]}, "run_times": {"this_property": ["r²SCAN single point with electric field gradients (5 atoms, 3,168 k-points): 43 s on 4 vCPUs (Intel Xeon).", "r²SCAN single point with electric field gradients on a coarser k-mesh as a check (5 atoms, 1,536 k-points): 20 s on 4 vCPUs (Intel Xeon).", "r²SCAN single point (5 atoms, 720 k-points): 15 s on 4 vCPUs (AMD EPYC).", "Together these used 5.2 vCPU-minutes."]}}